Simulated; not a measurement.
{"formula": "Na2SrUTe4", "space_group": "I-4m2", "property": "refractive index and optical absorption", "method": {"name": "r²SCAN+rVV10 by independent particles, moved to HSE06's gap, without excitons, local fields, phonons or spin–orbit coupling", "program": "dft", "known_error": "We have no test on magnets, and in our tests on 54 other crystals with direct gaps over 1.2 eV, it missed the refractive index measured below the gap by 3% on average."}, "notes": ["Spin–orbit coupling, which is left out, splits a partly filled f shell, and may change the gap and this spectrum markedly.", "The onsets share the error of HSE06's gap. We have no test on such magnets, and in our tests on four magnetic dioxides of actinides HSE06 missed the measured gap by 0.3 eV on average.", "The remaining notes are on the crystal's structure and ground state.", "A partly filled 5f shell has several states in r²SCAN, and a calculation can end in one that is up to 0.1 eV per atom above the lowest, with another gap and another ranking of the magnetic orders.", "The ground state's moments on uranium are the spins alone, without the orbital moments that spin–orbit coupling brings. The real moments on uranium, and their order, may be quite different, or they may vanish.", "With moments on an open 5f shell, the gap in r²SCAN+rVV10 was typically one to two thirds of HSE06's in our tests, both without spin–orbit coupling, which may narrow them.", "With spin–orbit coupling a gap in r²SCAN+rVV10 is usually too narrow, so it needn't be nearer the real one than the gap without.", "r²SCAN+rVV10 can choose the wrong magnetic order, or give one to a crystal that really has none."], "caution": "Some of these results are doubtful; see the notes after them.", "values": {"refractive_index_at_long_wavelengths": 2.6, "electronic_permittivity": 6.78, "refractive_index_at_589_nm": 2.87, "refractive_index_at_589_nm_by_polarisation": {"across c": 2.76, "along c": 3.09}, "birefringence_at_long_wavelengths": 0.061, "birefringence_at_589_nm": 0.554, "abbe_number": null, "onset_of_direct_absorption_at_1_per_μm_eV": 1.5, "onset_above_band_gap_eV": 0.01, "onset_of_direct_absorption_at_10_per_μm_eV": 2.06, "direct_absorption_at_589_nm_per_μm": 15, "efficiency_of_an_ideal_solar_cell_0.5_μm_thick_by_direct_absorption_percent": 31.3}, "structure": {"cell": {"a": 6.374, "c": 13.067}, "sites": [["Na", "2a", 0, 0, 0], ["Na", "2c", 0, 0.5, 0.25], ["Sr", "2b", 0, 0, 0.5], ["U", "2d", 0, 0.5, 0.75], ["Te", "4e", 0, 0, 0.2484], ["Te", "4f", 0, 0.5, 0.5208]], "relaxed_in": "r²SCAN+rVV10", "starting_structure": "a calculated one from the Alexandria database"}, "ground_state": {"method": "r²SCAN+rVV10", "program": "dft", "energy_above_hull_meV_per_atom": 48, "magnetic_order": "antiferromagnetic"}, "notes_on_the_results": {"notes": ["Every transition is moved up by 0.76 eV, which makes the least direct gap 1.50 eV, as in HSE06. That is also its band gap.", "The transition across r²SCAN+rVV10's least direct gap is weak: its Kane energy 2|p|²/m is 0.02 eV, as a mean over polarisations (0.03 across c and 0.01 along c). The first transition at that point whose mean Kane energy is 1 eV or more lies 2.64 eV higher.", "Some polarisation reaches 1 per μm at 1.50 eV, and at 1.63 eV all of them do, a spread of 0.13 eV. By axis, it is first reached at 1.50 eV across c and 1.53 eV along c.", "Up to 9 eV, the mean ε₂, smoothed by 0.1 eV, has peaks of 2.5 at 2.1 eV, 8.5 at 4.2 eV and 7.6 at 6.3 eV.", "Light of 589 nm lies above the direct gap, so the index there is the real part of a complex one, which we haven't tested and which can change fast with the wavelength. The mean index rises by 0.0054 from 656 to 486 nm, for an Abbe number of 340.2, which doesn't count, since the crystal absorbs at or near those wavelengths.", "Sunlight (AM1.5G) offers 29.1 mA/cm² above the band gap of 1.50 eV, of which a film 500 nm thick on a mirror, with no reflection at its front, absorbs 28.4. With only the radiative loss of a perfect absorber with that gap, a film's efficiency would be 31.3%. That is as uncertain as the absorption near the edge.", "The shift exceeds the gap that it corrects, so the strength of the absorption near the edge is uncertain. Where that absorption is strong, the index is uncertain too, even at long wavelengths. In a magnet one shift for all transitions is crude, and those within an ion's own shell, which colour many such crystals, are missing. Its magnetic order, with its orbitals, has less symmetry than the given structure, and so adds to any difference between polarisations. Domains, or warmth, would average that part out. With uranium, spin–orbit coupling could lower the edge by anything from almost nothing to about 1.2 eV, and no value from this spectrum is corrected for that. If p, d or f levels of uranium and Te form a band edge, spin–orbit coupling mixes them, which can brighten a weak or forbidden transition, though not one that parity forbids, and can shrink the spread between polarisations. r²SCAN+rVV10 misplaces the f levels of uranium, so the transitions from or to them are unreliable.", "The order of its spins splits polarisations that the given structure makes alike, so the spread of the onsets is unsure, and the birefringence may owe something to that order.", "The remaining notes are on the crystal's structure and ground state.", "In its magnetic order, a distortion strains the crystal by up to 0.2%, which is averaged out in the structure that is given."]}, "run_times": {"this_property": ["HSE06 single point with band energies, 2 runs (16 atoms, 25 k-points, bands at 7 k-points, spin-polarised): 16 to 23 min each on 32 vCPUs.", "PBEsol+U single point, 2 runs (16 atoms, 9 k-points, spin-polarised): 58 s to 5.4 min each on 4 vCPUs (Intel Xeon).", "PBEsol+U search for the lowest filling of the orbitals (16 atoms, 9 k-points, spin-polarised, light settings): 9.2 min on 4 vCPUs (Intel Xeon).", "r²SCAN+rVV10 single point with independent-particle optics (16 atoms, 81 k-points, 126 empty bands, k·p interpolation between the k-points, spin-polarised): 30 min on 32 vCPUs (Intel Xeon).", "r²SCAN+rVV10 single point with independent-particle optics (16 atoms, 81 k-points, 1 k-point for the optics, 61 empty bands, spin-polarised): 13 min on 16 vCPUs (Intel Xeon).", "Together these used 42 vCPU-hours."]}}